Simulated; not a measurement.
{"formula": "Sr2GaVO6", "space_group": "Fm-3m", "property": "orbital make-up of the electronic states", "method": {"name": "r²SCAN, with Löwdin's projections of the states", "program": "our DFT code", "known_error": "In our tests on 61 crystals, our DFT code and VASP agreed within 0.05 eV on a centre and 1 point on a share nine times in ten, but another choice of orbitals often changes a share by 10 to 60% of itself, and typically moves a centre by 0.1 eV, or by 0.3 for an early metal's d and 0.7 for a metal's p."}, "notes": ["Our DFT code projects the states on free atoms' orbitals, made orthogonal by Löwdin's method, and our own script averages over energy, so counts and shares are approximate.", "A shell's centre is the mean energy of the middle 80% of its filled states, over all its element's atoms, and its marks are the means around their 10% and 90% points. Its count includes its share of the bonds, so a formally empty shell has one too.", "What a shell has below the lowest energy that is counted, as in the 2s bands of N, O and F, is left out, so its count can be short.", "Energies are from the valence-band top, and states are counted down to −12 eV, or −17 for Ga 4s. A shell may have gaps between its marks, so its centre is a mean and needn't be a level. Weight in a distant band can pull a mark far out, and the centre too.", "The shares of the highest filled and the lowest empty state are means over any states that are degenerate with them. Those within 0.3 eV can differ, since a flatter band nearby can outweigh that state.", "The rest of the states lies in shells that aren't named, such as most elements' outer s, or in no orbital, as between the atoms. Most metals' empty p shells aren't projected on, so their neighbours' counts and shares take in part of that weight.", "The empty d shell of Sr is projected on for the shares, and not for the counts.", "The d shell of Sr is wide enough to take in part of the neighbours' states, so its weight in the filled states can be too high.", "The remaining notes are on the crystal's structure and ground state.", "The gap in r²SCAN is typically 20 to 30% too narrow, by our tests."], "structure": {"cell": {"a": 7.692}, "sites": [["Sr", "8c", 0.25, 0.25, 0.25], ["Ga", "4a", 0, 0, 0], ["V", "4b", 0.5, 0.5, 0.5], ["O", "24e", 0.2562, 0, 0]], "relaxed_in": "r²SCAN", "starting_structure": "a calculated one from the Open Quantum Materials Database"}, "values": {"filled_shells": {"Ga 4s": {"electrons_per_atom": 0.5, "centre_eV": -6.58, "lower_mark_eV": -6.9, "upper_mark_eV": -5.2}, "Ga 4p": {"electrons_per_atom": 0.7, "centre_eV": -4.24, "lower_mark_eV": -5.1, "upper_mark_eV": -1.6}, "V 3d": {"electrons_per_atom": 2.9, "centre_eV": -3.88, "lower_mark_eV": -5.3, "upper_mark_eV": -2.4}, "O 2p": {"electrons_per_atom": 5.0, "centre_eV": -2.33, "lower_mark_eV": -4.9, "upper_mark_eV": -0.6}}, "shares_within_0.3_eV_of_the_valence_band_top_percent": {"O 2p": 98, "Sr 4d": 2, "the rest": 1}, "shares_within_0.3_eV_of_the_conduction_band_bottom_percent": {"V 3d": 74, "O 2p": 19, "Sr 4d": 3, "the rest": 3}, "shares_of_the_highest_filled_state_percent": {"O 2p": 99, "the rest": 1}, "shares_of_the_lowest_empty_state_percent": {"V 3d": 80, "O 2p": 12, "Sr 4d": 6, "the rest": 3}}, "ground_state": {"method": "r²SCAN", "program": "our DFT code", "energy_above_hull_meV_per_atom": 94, "magnetic_order": "none"}, "run_times": {"this_property": ["Our DFT code, r²SCAN single point with density of states, 2 runs (10 atoms, 6×6×6 k-mesh, 13×13×13 k-mesh for the density of states): 15 s each on 4 vCPUs (AMD EPYC).", "Of these, the runs added for the analysis of the shells (methods run: r²SCAN) used 60 vCPU-seconds.", "Of these, the runs added for the analysis of the band edges (methods run: r²SCAN) used 60 vCPU-seconds.", "A calculation may also rest on runs that weren't added for it."]}}